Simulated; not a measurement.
{"formula": "AgHg4F10", "space_group": "C2/m", "property": "phonon spectrum", "method": {"name": "harmonic phonons by finite displacements in r²SCAN", "program": "Our DFT code for the forces and phonopy 4.13 for the interpolation, with our own scripts for the force constants and sums", "known_error": "In our tests of r²SCAN, 11 of 136 crystals with a measured structure had an imaginary mode, and in 7 crystals whose lowest mode was at 20i to 73i cm⁻¹, VASP's lay within 9 cm⁻¹ of it."}, "notes": ["The force constants are from frozen waves at 6 distinct wavevectors, on a superlattice that is at least 7 Å across.", "The LO–TO splitting is from Born charges and ε∞ found by perturbation theory in our DFT code with PBEsol+U, on the crystal as relaxed in PBEsol+U, with a U of 5 eV on Ag, so the longitudinal modes and the highest frequency are less sure than the rest.", "The optical frequencies at Γ are without the shift of the longitudinal modes.", "The zone's boundary is listed only where a wave doubles the cell.", "The dispersion's lines are in the reciprocal axes of the conventional cell, and run from Γ up to the wave that doubles the primitive cell. A point with * is interpolated, which is least sure for the lowest branches, and can make a real mode imaginary. At ζ = 0 the longitudinal modes have their shift for that direction. On a superlattice under 10 Å across, a low mode with * can be off by half or more, as one was in our test of HfVGe.", "A negative frequency is an imaginary one.", "Wavevectors q are in the reciprocal axes of the conventional cell.", "The values leave out spin–orbit coupling.", "The remaining notes are on the crystal's structure and ground state.", "r²SCAN can choose the wrong magnetic order, or give one to a crystal that really has none."], "caution": "Some of these results are doubtful; see the notes after them.", "structure": {"cell": {"a": 27.643, "b": 3.952, "c": 3.888, "beta": 96.25}, "sites": [["Ag", "2a", 0, 0, 0], ["Hg", "4i", 0.1995, 0, 0.21], ["Hg", "4i", 0.4015, 0, 0.3581], ["F", "4i", 0.0475, 0, 0.6276], ["F", "4i", 0.1482, 0, 0.6685], ["F", "4i", 0.2496, 0, 0.7496], ["F", "4i", 0.3503, 0, 0.8305], ["F", "4i", 0.4513, 0, 0.8785]], "relaxed_in": "r²SCAN", "starting_structure": "a calculated one from the Alexandria database"}, "values": {"has_imaginary_modes": true, "most_imaginary_frequency_cm-1": -129, "most_imaginary_at": "q = (1, 0, 0)", "highest_frequency_cm-1": 466, "optical_frequencies_at_gamma_cm-1": [-129, 25, 29, 32, 37, 56, 65, 70, 72, 87, 93, 106, 107, 110, 111, 125, 134, 142, 148, 171, 173, 174, 191, 200, 208, 226, 234, 239, 241, 271, 274, 276, 291, 294, 302, 307, 313, 315, 358, 369, 414, 450], "highest_longitudinal_frequency_at_gamma_cm-1": 466, "frequencies_at_zone_boundary_cm-1": {"q = (1, 0, 0)": [-129, 13, 13, 15, 19, 39, 46, 47, 49, 52, 56, 77, 82, 92, 93, 109, 116, 122, 135, 140, 144, 148, 160, 171, 174, 203, 207, 227, 231, 241, 248, 255, 268, 276, 289, 290, 299, 299, 315, 316, 346, 358, 369, 414, 460], "q = (0, 0, 1/2)": [-43, 56, 57, 57, 57, 61, 63, 71, 75, 85, 94, 112, 115, 115, 124, 130, 143, 144, 155, 166, 190, 190, 198, 200, 209, 241, 246, 248, 251, 255, 257, 258, 259, 261, 265, 268, 274, 281, 294, 311, 339, 348, 352, 405, 434], "q = (1, 0, 1/2)": [-43, 57, 57, 57, 61, 61, 62, 65, 71, 87, 94, 111, 112, 121, 125, 125, 135, 145, 166, 173, 190, 191, 191, 200, 209, 241, 246, 247, 249, 257, 257, 258, 259, 259, 265, 274, 274, 278, 292, 311, 345, 347, 348, 405, 434], "q = (1/2, 1/2, 1/2)": [-36, 53, 57, 63, 68, 69, 72, 72, 73, 77, 80, 82, 86, 88, 99, 100, 103, 106, 110, 115, 123, 124, 130, 134, 142, 168, 175, 198, 222, 239, 270, 270, 290, 304, 308, 322, 323, 327, 334, 368, 370, 373, 373, 408, 421], "q = (1/2, 1/2, 0)": [27, 56, 58, 58, 59, 59, 64, 66, 74, 86, 101, 114, 115, 121, 129, 143, 153, 167, 171, 178, 182, 187, 188, 198, 220, 233, 241, 243, 244, 250, 251, 263, 265, 267, 268, 276, 277, 284, 292, 328, 339, 343, 347, 396, 416]}, "dispersion_cm-1": {"(ζ, 0, 0)": {"ζ = 0": [-129, 0, 0, 0, 25, 29, 32, 37, 57, 65, 70, 72, 87, 94, 106, 110, 111, 112, 125, 134, 143, 148, 171, 173, 176, 200, 208, 226, 234, 239, 241, 265, 271, 273, 276, 294, 296, 307, 313, 315, 337, 358, 369, 414, 458], "ζ = 1/2*": [-129, 7, 8, 20, 25, 25, 34, 43, 51, 63, 71, 72, 79, 94, 103, 107, 110, 122, 131, 135, 143, 148, 165, 171, 177, 201, 207, 227, 233, 237, 246, 261, 266, 276, 283, 292, 298, 303, 314, 315, 341, 358, 369, 414, 459], "ζ = 5/6*": [-129, 11, 13, 15, 20, 38, 41, 47, 48, 57, 57, 76, 81, 91, 95, 109, 115, 123, 134, 139, 144, 148, 161, 171, 175, 202, 207, 227, 231, 240, 248, 256, 268, 276, 288, 291, 299, 300, 315, 315, 345, 358, 369, 414, 460], "ζ = 1": [-129, 13, 13, 15, 19, 39, 46, 47, 49, 52, 56, 77, 82, 92, 93, 109, 116, 122, 135, 140, 144, 148, 160, 171, 174, 203, 207, 227, 231, 241, 248, 255, 268, 276, 289, 290, 299, 299, 315, 316, 346, 358, 369, 414, 460]}, "(0, ζ, 0)": {"ζ = 0": [-129, 0, 0, 0, 25, 29, 32, 37, 57, 65, 71, 72, 87, 93, 106, 107, 111, 111, 125, 134, 142, 148, 173, 174, 185, 191, 201, 226, 234, 239, 241, 271, 273, 276, 291, 294, 302, 306, 313, 315, 318, 358, 369, 414, 450], "ζ = 1/2*": [25, 56, 58, 58, 58, 60, 61, 69, 73, 86, 105, 110, 118, 119, 130, 143, 154, 162, 175, 177, 185, 187, 188, 195, 220, 234, 241, 243, 244, 249, 252, 263, 265, 267, 268, 276, 277, 284, 292, 328, 338, 343, 347, 396, 416], "ζ = 1": [-129, 13, 13, 15, 19, 39, 46, 47, 49, 52, 56, 77, 82, 92, 93, 109, 116, 122, 135, 140, 144, 148, 160, 171, 174, 203, 207, 227, 231, 241, 248, 255, 268, 276, 289, 290, 299, 299, 315, 316, 346, 358, 369, 414, 460]}, "(0, 0, ζ)": {"ζ = 0": [-129, 0, 0, 0, 25, 29, 32, 37, 57, 65, 70, 72, 87, 93, 106, 108, 111, 112, 125, 134, 143, 148, 171, 173, 180, 195, 208, 214, 226, 234, 239, 271, 273, 276, 282, 294, 302, 307, 313, 315, 337, 358, 369, 414, 457], "ζ = 1/4*": [-100, 31, 40, 44, 49, 51, 55, 70, 76, 84, 85, 94, 99, 106, 113, 121, 122, 137, 139, 167, 169, 180, 188, 189, 190, 213, 213, 231, 238, 245, 249, 257, 259, 264, 274, 292, 296, 298, 305, 308, 341, 344, 360, 412, 442], "ζ = 1/2": [-43, 56, 57, 57, 57, 61, 63, 71, 75, 85, 94, 112, 115, 115, 124, 130, 143, 144, 155, 166, 190, 190, 198, 200, 209, 241, 246, 248, 251, 255, 257, 258, 259, 261, 265, 268, 274, 281, 294, 311, 339, 348, 352, 405, 434]}}, "density_of_states": {"bin_width_cm-1": 25, "percent_of_modes": [1, 4, 12, 8, 10, 8, 6, 6, 4, 6, 7, 7, 6, 4, 5, 0, 3, 1, 0], "percent_imaginary": 1.2}, "mean_frequency_cm-1": null, "zero_point_energy_meV_per_atom": null, "vibrational_entropy_J_per_K_mol_atoms": null, "isochoric_heat_capacity_J_per_K_mol_atoms": null}, "ground_state": {"method": "r²SCAN", "program": "our DFT code", "energy_above_hull_meV_per_atom": 17, "magnetic_order": "antiferromagnetic"}, "notes_on_the_results": {"notes": ["There are imaginary modes at 5 of the 6 wavevectors that were calculated. The lowest calculated mode is 129i cm⁻¹ at the zone-boundary point q = (1, 0, 0). It has 97% of its kinetic energy on F, and moves the atoms mostly along b. F moves furthest. So the crystal would distort at 0 K, unless zero-point motion prevents it. Heat can make such a structure stable, which harmonic phonons can't show.", "The sums over the modes don't count as values, since they need every mode to be real. With every imaginary mode, which is 1.2% of all, taken as a real one of the same size, the sums over the zone give a mean frequency of 190 cm⁻¹, a zero-point energy of 35.2 meV per atom, and at 298 K an entropy of 33.5 and a heat capacity of 22.9 J/(K·mol of atoms). The lowest gap in the spectrum runs from 373 to 396 cm⁻¹.", "The forces are those of its calculated antiferromagnetic order at 0 K.", "The remaining notes are on the crystal's structure and ground state.", "The crystal's relaxation began in space group I4/mmm with 15 atoms in the primitive cell, and didn't keep that symmetry.", "Against the structure on which the magnetic orders were first compared, the lowest one's relaxation strains the crystal by up to 1.9% and shifts atoms by up to 0.31 Å.", "Without a U, the gap in r²SCAN of a compound with moments on an open d shell can be several times too narrow."]}, "run_times": {"this_property": ["Our DFT code, r²SCAN single point, 129 runs (spin-polarised): from 93 s (30 atoms, 168 k-points) to 6.5 min (60 atoms, 84 k-points) on 16 vCPUs, summing to 7.8 h.", "Our DFT code, PBEsol+U single point, 2 runs (30 atoms, 36 k-points, spin-polarised): 8 to 18 s each on 16 vCPUs (Intel Xeon).", "Our DFT code, PBEsol+U search for the lowest filling of the orbitals (30 atoms, 10 k-points, spin-polarised, light settings): 27 s on 4 vCPUs (Intel Xeon).", "Our DFT code, PBEsol+U relaxation, 2 runs (30 atoms, spin-polarised): 16 s (96 k-points, 2 steps) and 32 s (36 k-points, 8 steps) on 16 vCPUs.", "Our DFT code, PBEsol+U single point with band energies, 2 runs (30 atoms, 96 k-points, spin-polarised): 30 s (bands at 13 k-points) and 33 s (bands at 59 k-points) on 16 vCPUs (Intel Xeon).", "Our DFT code, PBEsol+U DFPT permittivity and Born charges with their ground state (30 atoms, 60 k-points, further k-points of its own for the field's response, spin-polarised): 5.5 min on 16 vCPUs (Intel Xeon).", "phonopy, phonon spectrum and thermal properties from given force constants (15 atoms): 8 s on 4 vCPUs (AMD EPYC).", "phonopy, phonon density of states from given force constants (15 atoms): 3 s on 4 vCPUs (AMD EPYC).", "phonopy, phonon dispersion from given force constants (15 atoms): 1 s on 4 vCPUs (AMD EPYC).", "Together these used 128 vCPU-hours."]}}